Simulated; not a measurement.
{"film": "amorphous SiO₂", "guest": "Be", "method": "Plane-wave PAW DFT in our DFT code, at Γ, in fixed periodic cells with one added atom of the guest. Many starts were proposed by a learned potential, and r²SCAN found every structure here, with a cutoff of 330 eV, coarse grids and a held total spin. Energies are single points at those structures, with a free spin and the program's search for lower electronic states, in r²SCAN, r²SCAN+rVV10 and PBEsol at 570 eV, and in HSE06 and DD-PBE0 at 510 eV. (The cutoffs are smooth, and the program's warnings quote their upper ends, 10% higher.) Another method may prefer another site, spin or path than r²SCAN's. DD-PBE0 is PBE0 with 1/ε∞ of exact exchange, here 0.47. A full shell with a wide gap was tested for a magnetic state only in r²SCAN. There is no spin–orbit coupling, and no thermal or zero-point term. A cell's highest filled and lowest empty Kohn–Sham levels are given where they lie at the guest, shifted for its images, which can put them outside the gap.", "cells": "The film is modelled by 6 periodic cells, with no surface, which were chosen from 12 for a low energy, a wide gap and few dangling bonds. First the learned potential PET-MAD-S 1.6 quenched them from the melt at a median rate of about 80 K/ps, with springs to keep hot anions from pairing. r²SCAN, in an earlier build of our DFT code, then aged each by keeping whichever of over 100 local disturbances lowered it, and r²SCAN+rVV10 relaxed it to zero stress. This record uses 4 of them.", "check_against_measurements": "We found no measured energy of solution or charge level to check these against. Ten ions' bonds in silica, two silicate glasses and As₂Se₃ were a mean of 3.7% from those in X-ray absorption, and mostly too long, which missed our mark of 3%. The measured ions have compensating charges nearby, which these lack, and six are in a glass of another composition.", "known_errors": "Cells scatter by a median 0.14 eV, and in 10 trials another seed's first search moved the stablest energy by a mean of 0.15 eV (each about 6% of a typical one), and at worst by 0.65 eV. In cells four times as large, 9 energies at charge +1 moved by a mean of 0.02 eV (about 1%), 16 at +2 by 0.10 eV (2%), and 10 at higher charges by 0.25 eV (5%), and at worst by 0.53 eV. About a tenth of charged sites have a potential that is centred away from the guest, and can be further off. VASP's r²SCAN, at the same structures, differed from 21 energies of solution by a mean of 0.04 eV (1.5%). A search twice as hard found a site over 0.1 eV lower for 16 of 81 charges, and ended that much higher for 3. Real films have rarer and deeper sites, and other defects, than a few small cells do, and their density may differ.", "film_alone": {"atoms_in_a_cell": {"O": 72, "Si": 36}, "density_g_per_cm3": 2.24, "r²SCAN_permittivity_at_Γ_as_a_median_of_three_cells": {"static": 3.82, "optical": 2.14}, "gap_at_Γ_eV": {"r²SCAN": 6.39, "r²SCAN+rVV10": 6.27, "PBEsol": 5.66, "HSE06": 7.5, "DD-PBE0": 10.58}}, "definitions": "An energy of solution is that of moving one atom from its own crystal (hcp Be, relaxed in each semilocal method on a dense mesh), or from the vacuum, to the lowest site found in a cell. Any electrons go to or from the middle of that method's gap. A real contact sets another Fermi level, and each eV higher adds the charge × 1 eV, so a negative energy needn't mean that the metal dissolves. A charge is the whole cell's, and needn't be the guest's oxidation state. Its images are corrected by Kumagai and Oba's scheme. Charges from 0 to +2 were tried. A learned potential relaxed over 100 starts in a cell, in its voids and its bonds, and at each charge r²SCAN relaxed the lowest few and some others. The guest replaces no atom, so a slow reaction with the film could end lower. A charge has values only if r²SCAN leaves no loose electron, hole or spin in the film in at least half of the cells, though the film's own bonds may take up or give a pair of electrons. A level under 0 or over the gap lies in a band. Two of the film's atoms count as bonded up to 0.33 Å over their covalent radii's sum, unless both are Si, Ge, B or P and they share two or more N, O or C neighbours. A bond is listed as broken or made only if their distance also changes by over 0.5 Å, and a metal's contacts with metals, Si or Ge aren't listed.", "stablest_charge_at_mid-gap": {"r²SCAN": "0", "r²SCAN+rVV10": "0", "PBEsol": "0", "HSE06": "0", "DD-PBE0": "+2"}, "its_mean_energy_of_solution_eV": {"from_its_crystal": {"r²SCAN": 0.25, "r²SCAN+rVV10": 0.22, "PBEsol": 0.31}, "from_the_free_atom": {"r²SCAN": -3.54, "r²SCAN+rVV10": -3.66, "PBEsol": -3.67, "HSE06": -3.42, "DD-PBE0": -3.83}}, "mean_charge_levels_over_the_valence_edge_eV": {"r²SCAN": {"+2/0": 2.77}, "r²SCAN+rVV10": {"+2/0": 2.78}, "PBEsol": {"+2/0": 2.47}, "HSE06": {"+2/0": 3.6}, "DD-PBE0": {"+2/0": 5.56}}, "methods_agree_on": {"the_stablest_charge": false, "the_sign_from_its_crystal": true, "the_sign_from_the_free_atom": true}, "by_charge": {"0": {"mean_from_its_crystal_eV": {"r²SCAN": 0.25, "r²SCAN+rVV10": 0.22, "PBEsol": 0.31}, "mean_from_the_free_atom_eV": {"r²SCAN": -3.54, "r²SCAN+rVV10": -3.66, "PBEsol": -3.67, "HSE06": -3.42, "DD-PBE0": -3.29}, "r²SCAN_lowest_sites": {"cell 1": {"from_its_crystal_eV": 0.56, "film's_bonds_changed": {"broken": {"Si–O": 1}}, "neighbours_Å": "O 1.46, O 1.57, O 1.57", "guest's_Bader_charge_e": 1.76, "cell's_moment_μB": 0, "highest_filled_level": {"over_the_film's_valence_edge_eV": 2.3, "share_on_the_guest": 0.01}, "atoms_within_3.6_Å_of_the_guest_xyz": "O 1.14 -0.89 0.19; O -1.23 0.33 0.93; O -0.55 0.62 -1.34; Si -2.26 0.90 -0.57; Si 1.13 -2.35 -0.44; Si -1.30 0.45 2.57; O -0.42 -2.93 -0.45; Si -0.01 0.84 -2.88; O -2.87 -0.63 -0.97; O 0.21 0.38 3.10; O 1.96 2.49 -1.31; O 1.61 -2.35 -2.01; O 1.60 0.69 -3.04"}, "cell 2": {"from_its_crystal_eV": 0.5, "film's_bonds_changed": {"broken": {"Si–O": 2}}, "neighbours_Å": "O 1.47, O 1.48, Si 2.33", "guest's_Bader_charge_e": 1.73, "cell's_moment_μB": 0, "highest_filled_level": {"over_the_film's_valence_edge_eV": 1.46, "share_on_the_guest": 0.13}, "atoms_within_3.6_Å_of_the_guest_xyz": "O 1.36 0.52 0.22; O -0.71 -0.33 -1.26; Si -1.05 -0.33 2.05; Si -2.10 -0.82 -1.82; Si 2.85 0.66 0.69; O 0.84 1.67 -2.78; O 0.78 3.23 -0.67; O -0.42 -1.46 3.05; O -3.30 -0.25 -0.87; O -1.71 0.86 2.98"}, "cell 3": {"from_its_crystal_eV": 0.02, "film's_bonds_changed": {"broken": {"Si–O": 2}, "made": {"Si–Si": 1}}, "neighbours_Å": "O 1.47, O 1.48, O 1.67", "cell's_moment_μB": 0, "atoms_within_3.6_Å_of_the_guest_xyz": "O 1.28 -0.69 0.26; O -0.38 0.94 -1.08; O -1.29 -0.72 0.78; Si 0.04 0.81 -2.60; Si -1.68 -2.16 0.06; Si 2.79 -0.30 0.50; Si -1.84 -0.18 2.27; O -1.73 -1.94 -1.51; O -1.10 1.22 2.52; O 1.05 2.38 1.78; O 1.67 0.60 -2.78; O 3.01 1.32 0.47; O -0.55 -3.27 0.35; O -0.66 -0.49 -3.36; O -3.53 0.69 -0.06"}, "cell 4": {"from_its_crystal_eV": -0.07, "film's_bonds_changed": {"broken": {"Si–O": 2}, "made": {"Si–Si": 1}}, "neighbours_Å": "O 1.48, O 1.49, O 1.77", "cell's_moment_μB": 0, "atoms_within_3.6_Å_of_the_guest_xyz": "O 0.13 1.44 -0.33; O -0.65 -1.09 -0.77; O 0.81 -0.62 1.44; Si -0.31 -1.84 -2.11; Si 0.08 2.32 -1.67; Si -0.16 -1.03 2.73; Si 2.43 -0.18 1.73; O -1.60 -1.45 2.21; O -3.12 0.32 1.03; O 3.23 -0.62 0.41; O 2.26 1.36 2.11; O 1.24 -2.35 -2.11; O -0.90 1.65 -2.83; O -3.01 0.91 -1.63"}}}, "+1": {"mean_from_its_crystal_eV": {"r²SCAN": 1.28, "r²SCAN+rVV10": 1.2, "PBEsol": 1.42}, "mean_from_the_free_atom_eV": {"r²SCAN": -2.52, "r²SCAN+rVV10": -2.68, "PBEsol": -2.56, "HSE06": -2.61, "DD-PBE0": -2.87}, "r²SCAN_lowest_sites": {"cell 1": {"from_its_crystal_eV": 1.22, "charge_correction_in_that_eV": 0.44, "film's_bonds_changed": {"broken": {"Si–O": 2}, "made": {"Si–O": 1}}, "neighbours_Å": "O 1.41, O 1.58, O 1.63", "guest's_Bader_charge_e": 1.76, "cell's_moment_μB": 1.0, "atoms_within_3.6_Å_of_the_guest_xyz": "O -1.15 -0.79 0.14; O 1.20 0.32 0.98; O 0.71 0.77 -1.25; Si 2.08 1.03 -0.27; Si -0.39 1.64 -2.21; Si -1.83 -2.17 -0.29; Si 1.28 0.06 2.65; O -1.17 2.53 -1.12; O -0.20 0.29 3.19; O -1.47 0.63 -2.81; O 3.28 0.09 -0.67; O -1.58 -2.48 -1.86; O 2.36 2.56 -0.02; O -1.13 -3.37 0.54"}, "cell 2": {"from_its_crystal_eV": 1.29, "charge_correction_in_that_eV": 0.33, "film's_bonds_changed": {"broken": {"Si–O": 2}, "made": {"Si–O": 1}}, "neighbours_Å": "O 1.47, O 1.47, O 1.73", "guest's_Bader_charge_e": 1.77, "cell's_moment_μB": 1.0, "guest's_Hirshfeld_moment_μB": 0.01, "atoms_within_3.6_Å_of_the_guest_xyz": "O 0.87 0.05 1.18; O -1.20 -0.81 -0.30; O 0.28 1.10 -1.31; O 0.12 2.78 0.65; Si 0.22 2.73 -0.94; Si 0.35 0.47 -2.87; Si 2.28 0.19 1.89; Si -2.65 -1.32 -0.61; O 1.10 -0.94 -2.71"}, "cell 3": {"from_its_crystal_eV": 1.6, "charge_correction_in_that_eV": 0.42, "film's_bonds_changed": {"broken": {"Si–O": 1}}, "neighbours_Å": "O 1.46, O 1.71, O 1.77, O 1.77", "guest's_Bader_charge_e": 1.77, "cell's_moment_μB": 1.0, "guest's_Hirshfeld_moment_μB": 0.01, "highest_filled_level": {"over_the_film's_valence_edge_eV": 0.86, "share_on_the_guest": 0.01}, "lowest_empty_level": {"over_the_film's_valence_edge_eV": 3.75, "share_on_the_guest": 0.01}, "atoms_within_3.6_Å_of_the_guest_xyz": "O -0.23 -1.41 0.25; O -1.11 0.72 -1.07; O 1.65 0.65 -0.05; O -0.74 0.97 1.29; Si -1.62 1.76 0.14; Si 2.42 0.05 1.31; Si -0.62 -2.38 1.45; O 1.36 0.24 2.51; Si 0.01 1.09 2.77; Si -1.81 -0.06 -2.46; Si 2.38 1.26 -1.44; O 1.69 0.40 -2.57; O -0.92 3.17 -0.03; O 2.78 -1.47 1.01; O -2.25 -1.56 -2.08; O -1.44 -1.66 2.65"}, "cell 4": {"from_its_crystal_eV": 1.01, "charge_correction_in_that_eV": 0.4, "film's_bonds_changed": {"broken": {"Si–O": 2}, "made": {"Si–O": 1}}, "neighbours_Å": "O 1.47, O 1.70, O 1.74, O 1.81", "guest's_Bader_charge_e": 1.77, "cell's_moment_μB": 1.0, "highest_filled_level": {"over_the_film's_valence_edge_eV": 0.88, "share_on_the_guest": 0.0}, "lowest_empty_level": {"over_the_film's_valence_edge_eV": 3.74, "share_on_the_guest": 0.01}, "atoms_within_3.6_Å_of_the_guest_xyz": "O -0.76 1.22 0.30; O 1.49 0.30 -0.76; O -0.52 -1.50 -0.72; O -0.06 -0.96 1.53; Si -0.34 -2.37 0.68; Si -1.06 2.60 -0.41; Si 2.52 1.45 -0.02; O -1.43 -0.06 -2.58; O 1.88 1.88 1.37; Si -1.40 -1.63 -2.18; Si 2.19 -0.33 -2.18; Si -0.15 -0.37 3.11; O 0.10 3.07 -1.43; O 0.97 -3.23 0.70; O 1.16 -1.04 -3.15; O -2.29 2.30 -1.47"}}}, "+2": {"mean_from_its_crystal_eV": {"r²SCAN": 1.1, "r²SCAN+rVV10": 0.94, "PBEsol": 1.03}, "mean_from_the_free_atom_eV": {"r²SCAN": -2.69, "r²SCAN+rVV10": -2.94, "PBEsol": -2.95, "HSE06": -3.12, "DD-PBE0": -3.83}, "r²SCAN_lowest_sites": {"cell 1": {"from_its_crystal_eV": 1.13, "charge_correction_in_that_eV": 1.62, "film's_bonds_changed": {"broken": {"Si–O": 1}, "made": {"Si–O": 1}}, "neighbours_Å": "O 1.45, O 1.59, O 1.65", "guest's_Bader_charge_e": 1.77, "cell's_moment_μB": 0, "atoms_within_3.6_Å_of_the_guest_xyz": "O -1.20 -0.81 0.05; O 1.21 0.34 0.98; O 0.80 0.73 -1.24; Si 2.16 1.02 -0.25; Si -0.26 1.61 -2.23; Si -1.60 -2.29 -0.36; O -1.06 2.50 -1.15; Si 1.36 0.01 2.64; O -1.35 0.59 -2.81; O -0.11 0.20 3.21; O 3.35 0.00 -0.54; O -1.21 -2.64 -1.88; O -0.97 -3.34 0.64"}, "cell 2": {"from_its_crystal_eV": 0.9, "charge_correction_in_that_eV": 1.67, "film's_bonds_changed": "none", "neighbours_Å": "O 1.61, O 1.62, O 1.66, O 1.69", "guest's_Bader_charge_e": 1.77, "cell's_moment_μB": 0, "atoms_within_3.6_Å_of_the_guest_xyz": "O -0.52 0.70 -1.35; O 1.53 0.35 0.37; O -0.38 0.17 1.61; O -0.50 -1.50 -0.60; Si -1.12 -0.76 -1.96; Si 1.20 0.49 2.01; Si 0.28 -2.92 -0.04; Si -1.79 -0.20 2.47; Si 0.06 1.99 -2.34; Si 3.09 0.21 -0.26; O 0.41 -2.71 1.53; O -2.92 0.21 1.41; O 1.26 2.69 -1.55; O 2.89 -0.68 -1.57; O 1.68 -2.90 -0.80; O 2.03 -0.62 2.76; O -0.35 -0.97 -3.34; O 1.39 1.94 2.57; O -2.69 -0.86 -2.14; O -1.53 3.20 0.06"}, "cell 3": {"from_its_crystal_eV": 1.18, "charge_correction_in_that_eV": 1.65, "film's_bonds_changed": "none", "neighbours_Å": "O 1.67, O 1.73, O 1.74, O 1.74", "guest's_Bader_charge_e": 1.78, "cell's_moment_μB": 0, "atoms_within_3.6_Å_of_the_guest_xyz": "O -0.52 0.71 1.42; O 1.72 -0.03 0.17; O -0.76 -1.52 -0.33; O -0.21 0.92 -1.46; Si 0.01 -2.27 -1.66; Si 2.43 1.54 0.32; O -2.78 -0.41 0.73; Si 0.26 2.57 -1.35; Si -2.18 0.54 1.88; Si 2.57 -1.46 -0.24; O 1.57 -2.17 -1.29; Si -2.44 -1.82 -0.01; Si 0.49 1.65 2.51; Si -0.19 0.26 -3.05; O 1.79 2.36 -0.90; O -0.39 -1.32 -2.88; O -0.60 3.14 -0.13; O 1.81 2.03 1.70"}, "cell 4": {"from_its_crystal_eV": 1.2, "charge_correction_in_that_eV": 1.7, "film's_bonds_changed": "none", "neighbours_Å": "O 1.64, O 1.67, O 1.67, O 1.79", "guest's_Bader_charge_e": 1.78, "cell's_moment_μB": 0, "atoms_within_3.6_Å_of_the_guest_xyz": "O 1.20 -0.80 0.78; O -1.01 -0.79 -1.07; O -1.15 0.63 1.03; O 1.27 0.40 -1.19; Si 2.19 -0.90 -0.62; O -1.62 1.72 -1.20; Si -1.61 0.40 -2.14; Si -2.16 1.82 0.32; O -0.74 -1.58 2.28; Si 0.89 -1.74 2.16; Si -1.70 -0.28 2.37; Si -1.68 -2.29 -0.75; Si 1.05 1.10 -2.72; O 1.86 -2.22 -1.44; O -0.65 -3.21 0.06; O -0.42 0.58 -3.20; O 0.41 2.73 2.28; O -2.98 -1.99 0.15"}}}}, "doubts": ["Some of these results are doubtful; see the notes after them."], "notes_on_the_results": {"doubts": ["No lower charge than the stablest was tried.", "At charge +1 in cell 1, in PBEsol, an electron lies in the film, away from the guest.", "At charge +1 in cell 1, in r²SCAN, r²SCAN+rVV10, HSE06 and DD-PBE0, much of the spin lies in the film, away from the guest.", "At charge +1 in cell 2, in r²SCAN, r²SCAN+rVV10, PBEsol, HSE06 and DD-PBE0, much of the spin lies in the film, away from the guest."]}, "run_times": ["the guest's starting places, by geometry alone, 4 runs: 10 s each on 4 vCPUs (AMD EPYC).", "relaxations with a learned potential, and not DFT, 24 runs (109 atoms): 6 to 30 s each on one shared H100.", "relaxations at each charge, in r²SCAN at the searches' cutoff, in our DFT code, 4 runs (109 atoms): 632 to 1,341 s each on 8 vCPUs (AMD EPYC).", "single points in r²SCAN, then r²SCAN+rVV10, then PBEsol, with the search for lower states, in our DFT code, 16 runs (108 to 109 atoms): 39 to 454 s each on 8 vCPUs (AMD EPYC, AMD EPYC 9755, Intel Xeon).", "single points in HSE06, then DD-PBE0, with the search for lower states, in our DFT code, 4 runs (108 atoms): 13 to 14 s each on one H200.", "single points in HSE06, then DD-PBE0, with the search for lower states, in our DFT code, 8 runs (109 atoms): 122 to 875 s each on 16 vCPUs (AMD EPYC, Intel Xeon).", "relaxations of the film with the guest taken out, in r²SCAN at the searches' cutoff, in our DFT code, 4 runs (108 atoms): 920 to 1,381 s each on 4 vCPUs (Intel Xeon).", "single points in HSE06, then DD-PBE0, with the search for lower states, in our DFT code, 4 runs (109 atoms): 15 to 26 s each on one H100.", "relaxations at each charge, in r²SCAN at the searches' cutoff, in our DFT code (109 atoms): 731 s on 4 vCPUs (Intel Xeon).", "single points in r²SCAN, with the search for lower states, in our DFT code (108 atoms): 63 s on 8 vCPUs (Intel Xeon).", "the free atom in r²SCAN, in our DFT code (1 atoms): 161 s on 8 vCPUs (AMD EPYC).", "the free atom in r²SCAN+rVV10, in our DFT code (1 atoms): 165 s on 8 vCPUs (AMD EPYC).", "the free atom in PBEsol, in our DFT code (1 atoms): 28 s on 8 vCPUs (AMD EPYC).", "the free atom in HSE06, in our DFT code (1 atoms): 61 s on 8 vCPUs (AMD EPYC).", "the free atom in DD-PBE0, in our DFT code (1 atoms): 83 s on 8 vCPUs (AMD EPYC).", "the guest's own crystal, relaxed in r²SCAN, in our DFT code (2 atoms): 19 s on 8 vCPUs (AMD EPYC).", "the guest's own crystal, relaxed in r²SCAN+rVV10, in our DFT code (2 atoms): 23 s on 8 vCPUs (AMD EPYC).", "the guest's own crystal, relaxed in PBEsol, in our DFT code (2 atoms): 16 s on 8 vCPUs (AMD EPYC)."]}